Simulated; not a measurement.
{"subject": "Diffusion of one Al adatom at an A step (with a square microfacet), with Zn in every second site of its edge, of Al(111)", "series": ["Al adatoms at an A step (with a square microfacet) of Al(111), with a solute in its edge, in which the solute changes"], "substrate": "The cell has Al₇₈Zn₂ and one adatom, in 11.28 × 11.63 Å at 90°, and is 24.7 Å high. It was cut from the fcc crystal (a = 3.990 Å in r²SCAN+rVV10), with close-packed rows along x, and its lowest 40 atoms are held. The slab is the vicinal (3 2 2) face, whose straight steps have no kinks and lie only four or five rows apart. The added element's arrangement is a chosen model, and wasn't compared with others, such as mixed, clustered or misfitted ones. The clean slab was relaxed in each semilocal method, also from one random shake, which found nothing lower by over 0.02 eV. No other reconstruction was tried, whatever the real face does.", "method": {"r²SCAN+rVV10": "Plane-wave PAW in the DFT code, with a cutoff of 450 eV (the middle of a smooth one), 3 × 3 k-points centred on Γ, Gaussian smearing of 0.15 eV extrapolated to zero, and a dipole correction. Sites and saddles were run without spin, unless a test of each found a lower magnetic state. Each site and saddle is converged to 0.03 eV/Å on DFT's own forces, and each saddle's DFT curvature along its path is negative or nearly zero, unless a doubt says otherwise. Forces had an SCF tolerance of 1e-6 eV an atom, which is looser than the default. Each energy had the default, and the program's search for lower electronic states.", "PBEsol": "Converged in the same way at its own lattice constant (+0.6%), with a cutoff of 420 eV. Its points began at r²SCAN+rVV10's, and it had no search of its own for other sites or paths.", "RPBE": "Converged in the same way at its own lattice constant (+1.9%), with a cutoff of 420 eV. Its points began at r²SCAN+rVV10's, and it had no search of its own for other sites or paths.", "search": "The learned potential PET-MAD-S v1.6.0, corrected to this case's 63 r²SCAN+rVV10 points, proposed the structures. From 24 unlike places it found 6 sites and traced 6 paths between sites, and 3 exchanges with one surface atom, of which DFT followed the lowest if it came within about 0.6 eV of the hops. Every energy here is DFT's, but which sites a saddle joins, and the stability of each point in other directions, rest on that corrected potential.", "left_out": "The energies have no zero-point or thermal part, and no spin–orbit coupling. The cell is neutral, and the surface has no defects but those named."}, "known_errors": ["Against 5 measured barriers along steps, r²SCAN+rVV10's median error is 35% (0.27 eV), and against 10 measured Ehrlich–Schwoebel barriers it is 0.15 eV (120% of their mean size), with 0.68 eV the worst. PBEsol's are 39% and 136%, and RPBE's 30% and 98%. Always guessing the median measured value would err by 18% and 0.05 eV (44%), so both miss our marks. It was noticed afterwards that one measured descent probably counts from a trap at the step's brink. Counted so, r²SCAN+rVV10's median error falls to 0.10 eV (85%), which still misses. Real steps have kinks, at which descent can be easier. On flat faces, mostly of metals, r²SCAN+rVV10's barriers have a median error of 26% against 87 measurements, which misses our mark of 20%.", "Against 26 measured adsorption energies of metal atoms, nearly all on metals, r²SCAN+rVV10's median error is 26% (0.53 eV; always guessing the measured median gives 15%), and it binds too strongly in 21. That misses our mark of 10%.", "A harder search from other starts, begun on another potential, was made for 7 random cases of this sort (1 slower one had not ended, and may do worse). It changed none of 27 barriers by over 0.03 eV, and 1 more had a value in only one of the searches. Rearranged structures are only met by chance, and it met one over 0.1 eV below the usual search's lowest in none of those cases.", "In 4 random cases at steps, one more layer with a finer k-mesh and more vacuum changed barriers by a mean of 0.02 eV (4% of their mean size) and at most 0.05 eV, and adsorption energies by a mean of 0.01 eV (1% or less of their mean size) and at most 0.01 eV. It changed one case's Ehrlich–Schwoebel barriers by more, from +0.09 to -0.06 eV by a hop, and from -0.07 to -0.16 by exchange. Wider terraces weren't tried. "], "meanings": "An adsorption energy is from the clean slab and the free atom, and is negative where the atom binds. The terrace's hop runs along the step, between the first and second rows behind the edge's own. A barrier for descending counts from the lowest site at the brink, or from the terrace's if the brink has none. An Ehrlich–Schwoebel barrier is the descent's saddle less that of the terrace's hop. In an exchange the adatom takes the place of an atom of the edge, and pushes it out to the step's foot. Exchange on the terrace and along the foot isn't covered, though on some (100) faces it is the terrace's easier move.", "doubts": ["Some of these results are doubtful; see the notes after them."], "energies_eV": {"barrier for hopping on the terrace": {"r²SCAN+rVV10": 0.03, "PBEsol": 0.03, "RPBE": 0.041}, "barrier for hopping along the step's foot": {"r²SCAN+rVV10": 0.467, "PBEsol": 0.4, "RPBE": 0.383}, "barrier for descending by exchange": {"r²SCAN+rVV10": 0.0, "PBEsol": 0.0, "RPBE": 0.0}, "Ehrlich–Schwoebel barrier, by exchange": {"r²SCAN+rVV10": 0.011, "PBEsol": 0.016, "RPBE": -0.003}, "energy at the step's foot, from the terrace": {"r²SCAN+rVV10": -0.854, "PBEsol": -0.769, "RPBE": -0.618}, "adsorption energy at the step's foot": {"r²SCAN+rVV10": -3.665, "PBEsol": -3.69, "RPBE": -3.046}, "adsorption energy in the rearranged structure": {"r²SCAN+rVV10": -3.792}}, "not_found": ["r²SCAN+rVV10 has no barrier for descending by a hop, as it didn't converge on a saddle at the top of the path."], "agreement_between_methods": ["The barrier for hopping along the step's foot spans 0.084 eV among these 3 methods, or 20% of their mean size.", "The adsorption energy at the step's foot spans 0.644 eV among these 3 methods, or 19% of their mean size."], "rates_per_second": {"about": "At 25, 100, 250 and 400 °C, for crossing one copy of that saddle from the site that its barrier counts from, by transition-state theory with no tunnelling or recrossing. Every method takes r²SCAN+rVV10's prefactors, which treat the adatom alone, on a held slab, as a quantum harmonic oscillator. The prefactors haven't been checked against measurements, and an error of 0.1 eV in a barrier changes a rate 49-fold at 25 °C and 5.6-fold at 400 °C.", "hopping on the terrace": {"prefactor": "3.0e12, 3.0e12, 2.9e12, 2.9e12 (from vibrations of 2.3, 5.7 and 6.8 THz at the site, and 4.6 and 6.6 THz across the saddle)", "note": "The barrier is under 3 kT from 25 °C in r²SCAN+rVV10, PBEsol and RPBE. The motion is then no longer by separate hops, and the rate is only a scale.", "r²SCAN+rVV10": "9.3e11, 1.2e12, 1.5e12, 1.7e12", "PBEsol": "9.3e11, 1.2e12, 1.5e12, 1.7e12", "RPBE": "6.0e11, 8.3e11, 1.2e12, 1.4e12", "fastest_over_slowest": "1.5, 1.4, 1.3, 1.2"}, "hopping along the step's foot": {"prefactor": "6.6e12, 6.5e12, 6.4e12, 6.3e12 (from vibrations of 5.4, 6.1 and 6.5 THz at the site, and 5.2 and 6.7 THz across the saddle)", "r²SCAN+rVV10": "8.4e4, 3.2e6, 2.0e8, 2.0e9", "PBEsol": "1.1e6, 2.6e7, 8.9e8, 6.4e9", "RPBE": "2.2e6, 4.3e7, 1.3e9, 8.6e9", "fastest_over_slowest": "26, 14, 6.4, 4.3"}, "descending by exchange": {"prefactor": "3.0e12, 3.0e12, 2.9e12, 2.9e12 (assumed to be that for hopping on the terrace, so these rates may be tenfold off or more)", "note": "The barrier is under 3 kT from 25 °C in r²SCAN+rVV10, PBEsol and RPBE. The motion is then no longer by separate hops, and the rate is only a scale.", "r²SCAN+rVV10": "3.0e12, 3.0e12, 2.9e12, 2.9e12", "PBEsol": "3.0e12, 3.0e12, 2.9e12, 2.9e12", "RPBE": "3.0e12, 3.0e12, 2.9e12, 2.9e12", "fastest_over_slowest": "1, 1, 1, 1"}}, "sites_and_saddles_in_r²SCAN+rVV10": {"terrace site": {"nearest_neighbours_A": "1 Al at 2.58, 1 Al at 2.60, 1 Al at 2.89, 1 Al at 3.00", "distance_beyond_the_edge's_row_A": -3.52, "height_over_the_edge's_row_A": 1.98, "most_displaced_atom_of_the_slab": "Al, by 0.27 Å", "adatom's_Hirshfeld_moment_muB": 0.0, "change_in_the_work_function_eV": 0.07, "atoms_around_the_adatom_A": "Al 0.00 0.00 0.00; Al -0.73 1.02 -2.26; Al 0.91 -1.73 -1.71; Al -1.94 -1.45 -1.58; Al 2.08 0.83 -1.99; Zn -0.61 -3.91 -1.35"}, "saddle on the terrace": {"energy_over_the_terrace_site_eV": 0.03, "nearest_neighbours_A": "2 Al at 2.63, 1 Al at 2.73", "distance_beyond_the_edge's_row_A": -3.83, "height_over_the_edge's_row_A": 2.07, "most_displaced_atom_of_the_slab": "Al, by 0.18 Å", "adatom's_Hirshfeld_moment_muB": 0.0, "change_in_the_work_function_eV": 0.07, "adatom's_rough_share_of_the_motion_along_the_path": 0.66, "atoms_around_the_adatom_A": "Al 0.00 0.00 0.00; Al -0.27 -1.98 -1.71; Al 1.25 0.62 -2.23; Al -1.64 0.56 -2.12; Al 2.54 -1.80 -1.67; Al -0.23 2.93 -2.65; Al -3.08 -1.85 -1.72"}, "site at the brink": {"energy_over_the_terrace_site_eV": 0.042, "nearest_neighbours_A": "1 Al at 2.60, 1 Al at 2.68, 1 Al at 2.70", "distance_beyond_the_edge's_row_A": -1.32, "height_over_the_edge's_row_A": 2.05, "most_displaced_atom_of_the_slab": "Al, by 0.20 Å", "adatom's_Hirshfeld_moment_muB": 0.0, "change_in_the_work_function_eV": 0.08, "atoms_around_the_adatom_A": "Al 0.00 0.00 0.00; Al -0.05 -1.89 -1.78; Al 1.40 0.68 -2.18; Al -1.47 0.66 -2.17; Zn 2.80 -1.61 -1.83; Zn -2.90 -1.62 -1.84; Al -0.04 3.05 -2.67"}, "saddle of the descent by exchange": {"energy_over_the_terrace_site_eV": 0.041, "nearest_neighbours_A": "1 Al at 2.59, 1 Al at 2.65, 1 Al at 2.74", "distance_beyond_the_edge's_row_A": -1.26, "height_over_the_edge's_row_A": 2.03, "most_displaced_atom_of_the_slab": "Al, by 0.24 Å", "adatom's_Hirshfeld_moment_muB": 0.0, "change_in_the_work_function_eV": 0.07, "adatom's_rough_share_of_the_motion_along_the_path": 0.66, "atoms_around_the_adatom_A": "Al 0.00 0.00 0.00; Al 0.23 -1.87 -1.79; Al -1.28 0.75 -2.20; Al 1.58 0.70 -2.13; Zn -2.64 -1.54 -1.80; Zn 3.05 -1.57 -1.84; Al 0.17 3.11 -2.66"}, "site at the step's foot": {"energy_over_the_terrace_site_eV": -0.854, "nearest_neighbours_A": "1 Zn at 2.63, 2 Al at 2.68, 1 Al at 2.71, 1 Al at 2.76", "distance_beyond_the_edge's_row_A": 2.2, "height_over_the_edge's_row_A": -0.04, "most_displaced_atom_of_the_slab": "Al, by 0.25 Å", "adatom's_Hirshfeld_moment_muB": 0.0, "change_in_the_work_function_eV": 0.01, "atoms_around_the_adatom_A": "Al 0.00 0.00 0.00; Zn -1.45 2.16 -0.43; Al 1.57 2.14 -0.37; Al -1.44 0.04 -2.26; Al 1.51 0.02 -2.25; Al 0.04 -2.31 -1.50; Al 0.05 2.42 -2.76; Al -2.78 -2.38 -1.75; Al 2.87 -2.37 -1.74"}, "saddle along the step's foot": {"energy_over_the_terrace_site_eV": -0.387, "nearest_neighbours_A": "1 Al at 2.59, 1 Zn at 2.66, 2 Al at 2.81", "distance_beyond_the_edge's_row_A": 2.76, "height_over_the_edge's_row_A": -0.12, "most_displaced_atom_of_the_slab": "Al, by 0.38 Å", "adatom's_Hirshfeld_moment_muB": 0.0, "change_in_the_work_function_eV": 0.03, "adatom's_rough_share_of_the_motion_along_the_path": 0.89, "atoms_around_the_adatom_A": "Al 0.00 0.00 0.00; Al 0.00 0.66 -2.50; Zn 0.00 2.62 -0.47; Al 1.41 -1.79 -1.66; Al -1.41 -1.79 -1.66; Al 2.82 0.58 -2.16; Al -2.83 0.58 -2.16; Al 2.86 2.70 -0.40; Al -2.86 2.70 -0.40"}, "rearranged structure": {"energy_over_the_terrace_site_eV": -0.981, "nearest_neighbours_A": "1 Zn at 2.60, 1 Al at 2.77, 1 Al at 2.79, 1 Al at 2.80, 1 Al at 2.82, 1 Al at 2.85, 1 Al at 2.87, 1 Al at 2.99", "distance_beyond_the_edge's_row_A": 0.02, "height_over_the_edge's_row_A": 0.07, "most_displaced_atom_of_the_slab": "Zn, by 2.66 Å, with its neighbours 2 Al at 2.59, 2 Al at 2.60, 1 Al at 2.71 Å", "adatom's_Hirshfeld_moment_muB": 0.0, "change_in_the_work_function_eV": 0.0, "atoms_around_the_adatom_A": "Al 0.00 0.00 0.00; Zn 1.49 -2.13 0.17; Al -1.35 2.36 -0.50; Al 1.48 2.31 -0.49; Al -2.80 0.02 -0.05; Al -1.35 0.30 -2.45; Al 1.48 0.27 -2.42; Al -0.01 -2.12 -1.94; Al 2.99 -0.01 -0.03; Al -2.77 -2.14 -1.82; Al 0.07 2.67 -2.93; Al 2.98 -2.13 -1.95"}}, "clean_surface": {"work_function_eV": {"r²SCAN+rVV10": 4.22, "PBEsol": 4.17, "RPBE": 4.03}}, "free_atom": {"moment_muB": {"r²SCAN+rVV10": 1.0, "PBEsol": 1.0, "RPBE": 1.0}}, "notes_on_the_results": {"doubts": ["The search met a structure in which the atom has gone beneath the surface, or displaced or reacted with its atoms, and which is 0.13 eV lower in r²SCAN+rVV10. So any barriers are those of a metastable adatom. In r²SCAN+rVV10 that structure is the exchange's end."]}, "run_times": ["r²SCAN+rVV10 relaxation of a bulk metal in the DFT code (1 atoms): 7 s on 8 vCPUs (AMD EPYC).", "r²SCAN+rVV10 relaxation of a clean slab (80 atoms): 122 s on 16 vCPUs (AMD EPYC).", "search for sites and paths on the learned potential PET-MAD-S v1.6.0 (81 atoms): 641 s on 8 vCPUs (AMD EPYC).", "r²SCAN+rVV10 single points that steer the search in the DFT code, 8 runs (81 atoms): 27 to 144 s each on 16 vCPUs (AMD EPYC, AMD EPYC 9755, Intel Xeon, Intel Xeon 6975P-C).", "search for sites and paths on the learned potential PET-MAD-S v1.6.0, corrected to the DFT points so far, 6 runs (81 atoms): 305 to 925 s each on 8 vCPUs (AMD EPYC).", "r²SCAN+rVV10 points that settle a minimum, and its search for lower states, in the DFT code, 5 runs (81 atoms): 142 to 375 s each on 16 vCPUs (AMD EPYC, Intel Xeon).", "r²SCAN+rVV10 points that settle a saddle, and its search for lower states, in the DFT code, 10 runs (81 atoms): 96 to 616 s each on 16 vCPUs (AMD EPYC, Intel Xeon).", "r²SCAN+rVV10 single point of a clean slab, with the search for lower states, in the DFT code (80 atoms): 273 s on 16 vCPUs (AMD EPYC 9755).", "r²SCAN+rVV10 states of a free atom in the DFT code (1 atoms): 222 s on 8 vCPUs (AMD EPYC).", "r²SCAN+rVV10 single points for the adatom's vibrations in the DFT code, 4 runs (81 atoms): 133 to 183 s each on 16 vCPUs (Intel Xeon, Intel Xeon 6975P-C).", "PBEsol relaxation of a bulk metal in the DFT code (1 atoms): 5 s on 8 vCPUs (AMD EPYC).", "PBEsol relaxation of a clean slab, 2 runs (80 atoms): 30 to 109 s each on 16 vCPUs (Intel Xeon).", "PBEsol single point of a clean slab, with the search for lower states, in the DFT code (80 atoms): 142 s on 16 vCPUs (Intel Xeon 6975P-C).", "PBEsol states of a free atom in the DFT code (1 atoms): 65 s on 8 vCPUs (AMD EPYC).", "PBEsol points that settle a minimum, and its search for lower states, in the DFT code, 3 runs (81 atoms): 75 to 141 s each on 16 vCPUs (AMD EPYC, Intel Xeon).", "PBEsol points that settle a saddle, and its search for lower states, in the DFT code, 6 runs (81 atoms): 126 to 439 s each on 16 vCPUs (Intel Xeon).", "RPBE relaxation of a bulk metal in the DFT code (1 atoms): 6 s on 8 vCPUs (AMD EPYC).", "RPBE relaxation of a clean slab, 2 runs (80 atoms): 32 to 331 s each on 16 vCPUs (Intel Xeon).", "RPBE single point of a clean slab, with the search for lower states, in the DFT code (80 atoms): 205 s on 16 vCPUs (AMD EPYC 9755).", "RPBE states of a free atom in the DFT code (1 atoms): 41 s on 8 vCPUs (AMD EPYC).", "RPBE points that settle a minimum, and its search for lower states, in the DFT code, 3 runs (81 atoms): 95 to 192 s each on 16 vCPUs (AMD EPYC, Intel Xeon).", "RPBE points that settle a saddle, and its search for lower states, in the DFT code, 6 runs (81 atoms): 127 to 344 s each on 16 vCPUs (AMD EPYC, Intel Xeon)."]}